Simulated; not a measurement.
{"formula": "Th3Am2O9", "space_group": "I-4m2", "property": "effective masses", "method": {"name": "r²SCAN without spin–orbit coupling or phonons, as the bare bands' conductivity masses, averaged over each edge's carriers at 300 K", "program": "The DFT code and BoltzTraP2 26.3.1"}, "notes": ["A carrier's mass is the harmonic mean over directions.", "The distance to the next band is the least at one k-point, among the states within 0.1 eV of the edge.", "A density-of-states mass is that of one band with both spins which would hold as many carriers.", "The moments are held in their order, which a real crystal may have lost at 300 K. Another order, even of nearly the same energy, can halve or double a heavy mass.", "Values are capped at 50 mₑ. A heavier mass is only rough, and the interpolation's noise can make it far too light.", "In reality an actinide's 5f bands are much changed by spin–orbit coupling and by correlation, which are left out, so the figures for any edge that is made of them are only a rough guide.", "The remaining notes are on the crystal's structure and ground state.", "Nearly all the compounds of Am from which the hull is built are copies of like elements' compounds, so a missing competing phase is likelier than usual.", "A partly filled 5f shell has several states in r²SCAN, and a calculation can end in one that is up to 0.1 eV per atom above the lowest, with another gap and another ranking of the magnetic orders. In our tests against measurement, r²SCAN bound trivalent americium too weakly, by about 0.8 eV for each Am atom, and tetravalent by 0.4. So it can make americium divalent where it really isn't.", "The ground state's moments on americium are the spins alone, without the orbital moments that spin–orbit coupling brings. In trivalent americium, the usual kind, the orbital moment cancels the spin, so americium may really have no moment.", "r²SCAN puts the filled 5f levels of americium too high and the empty ones too low, so the real gap may be much wider than r²SCAN's, as it was by 1.5 to 2 eV in our tests of three dioxides.", "With spin–orbit coupling a gap in r²SCAN is usually too narrow, so it needn't be nearer the real one than the gap without.", "r²SCAN can choose the wrong magnetic order, or give one to a crystal that really has none."], "caution": "Some of these results are doubtful; see the notes after them.", "structure": {"cell": {"a": 3.943, "c": 27.722}, "sites": [["Th", "2a", 0, 0, 0], ["Th", "4e", 0, 0, 0.3986], ["Am", "4e", 0, 0, 0.197], ["O", "2c", 0, 0.5, 0.25], ["O", "4f", 0, 0.5, 0.0486], ["O", "4f", 0, 0.5, 0.1486], ["O", "4f", 0, 0.5, 0.5528], ["O", "4f", 0, 0.5, 0.6556]], "relaxed_in": "r²SCAN", "starting_structure": "a guess, made by putting other elements into another crystal's structure, with its cell estimated from like compounds, by learned potentials and a fit to DFT's volumes"}, "values": {"electron_mass_mₑ": 20, "electron_masses_by_direction_mₑ": {"in the ab plane": 14, "along c": "over 50"}, "electron_density_of_states_mass_mₑ": 5.2, "effective_density_of_conduction_states_at_300_K_per_cm3": 3e+20, "conduction_bottom_at": "Γ", "distance_to_the_next_conduction_band_of_its_spin_eV": 0.58, "distance_to_the_conduction_bottom_of_the_other_spin_eV": 0.92, "hole_mass_mₑ": 4.3, "hole_masses_by_direction_mₑ": {"in the ab plane": 2.8, "along c": "over 50"}, "hole_density_of_states_mass_mₑ": 4.5, "effective_density_of_valence_states_at_300_K_per_cm3": 2.4e+20, "valence_top_at": "Γ", "distance_to_the_next_valence_band_of_its_spin_eV": 0.0, "distance_to_the_valence_top_of_the_other_spin_eV": 2.15}, "ground_state": {"method": "r²SCAN", "program": "dft", "energy_above_hull_meV_per_atom": 48, "magnetic_order": "ferromagnetic", "kind_of_order_is_decided_in_this_method": false}, "notes_on_the_results": {"notes": ["Spin–orbit coupling, which is left out, takes much of r²SCAN's gap, so the real masses may be far from these, and even several times lighter.", "Electrons, whose edge lies at Γ: 13.7 mₑ in the ab plane and 280 along c, with a harmonic mean of 20.1. Their density-of-states mass, that of one band with both spins which would hold as many carriers as all their valleys do, is 5.19 mₑ. At the edge's own wavevector, the next band of its spin lies 0.73 eV higher. Among the states within 0.1 eV of the edge, that vertical distance falls to about 0.58 eV. The other spin's edge lies about 0.92 eV higher.", "Holes, whose edge lies at Γ: 2.84 mₑ in the ab plane and over 4200 along c, with a harmonic mean of 4.26. Their density-of-states mass, that of one band with both spins which would hold as many carriers as all their valleys do, is 4.49 mₑ. Two bands of one spin meet at the edge, to within 5 meV. The other spin's edge lies about 2.15 eV lower.", "The gap of these bands, 0.15 eV, is well under HSE06's, 1.96, so their edges may be other states than the real ones, or have other shapes.", "The remaining notes are on the crystal's structure and ground state.", "The magnetic order is undecided, since the lowest states are too close to rank with confidence."], "on_the_method": {"known_error": "We have no test on magnets or on bands as narrow as its electrons' and holes', whose masses depend strongly on the functional, and whose real carriers often hop as small polarons."}}, "run_times": {"this_property": ["r²SCAN single point with band energies, 6 runs (14 atoms, 576 k-points, spin-polarised): from 34 s (bands at 1 k-point) to 3.0 min (bands at 320 k-points) on 16 vCPUs, summing to 12 min.", "BoltzTraP2, band interpolation and Boltzmann transport (14 atoms, 6 bands, 242 irreducible k-points): 3 s on 4 vCPUs (AMD EPYC).", "Together these used 3.1 vCPU-hours."]}}